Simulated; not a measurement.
{"formula": "Mn6CoIr", "space_group": "Amm2", "property": "relaxed structure and formation energy", "method": {"name": "r²SCAN", "program": "dft", "known_error": "On magnetic metals in our tests, it missed measured formation enthalpies by 0.08 eV per atom and volumes by 2% on average. Its competing phases and elements may have used any of our builds. Put on one zero, their energies agreed within 0.13 meV per atom in nine of ten, but about one magnetic run in fifty ended in another state."}, "notes": ["A learned potential took the relaxation's first steps, and DFT finished it. No distortion of lower symmetry was looked for, except any that an order of spins or orbitals brings, so the crystal may be unstable against one.", "The values with spin–orbit coupling rest on a further run, with no atom moved and the spins started along c. All the others leave it out.", "The hull is built from a list of measured and predicted phases of these elements, in the same method. Most of those were relaxed by a learned potential and then loosely by DFT, which in a few left the potential's cell as it was.", "In our tests the cohesive energies of 22 transition metals missed by 0.4 eV per atom on average, and a compound carries its elements' errors in proportion.", "The states at the Fermi level are averaged over about 0.1 eV.", "A label such as Mn1 counts that element's sites, in the structure's order.", "The formation energy is relative to antiferromagnetic δ-Mn (lower in r²SCAN than its usual form), ferromagnetic fcc Co (lower in r²SCAN than its usual form) and fcc Ir.", "r²SCAN puts the magnetic metals Cr, Fe and Co too low in energy beside many of their compounds, so one that has been made can seem unstable, most of all where that element is among its competing phases. In our tests, the formation energies of CoSb, Co₂P, Zr₂Co, HfCo₂, FeGe, FeSi and Cr₃Si lay about 0.1 to 0.2 eV per atom above measured ones, but those of Pt's alloys with Cr or Fe (CrPt₃, FePt, FePt₃ and Fe₃Pt) lay about as far below.", "r²SCAN can give a metal moments that are too large, or that the real one lacks, and can choose the wrong order.", "r²SCAN's large moments on Mn made several metals' volumes over 5% too large in our tests."], "caution": "Some of these results are doubtful; see the notes after them.", "values": {"formation_energy_eV_per_atom": -0.22, "energy_above_hull_meV_per_atom": 46, "cohesive_energy_eV_per_atom": 4.12, "band_gap_eV": 0.0, "states_at_fermi_level_per_eV_per_atom": 0.45, "unenhanced_sommerfeld_coefficient_mJ_per_K2_per_mol_of_atoms": 1.06, "density_g_per_cm3": 8.87, "volume_Å3_per_atom": 13.6, "magnetic_order": "ferrimagnetic", "kind_of_order_is_decided_in_this_method": false, "net_moment_μB_per_formula_unit": 8.64, "formation_energy_with_spin_orbit_eV_per_atom": -0.219, "band_gap_with_spin_orbit_eV": 0.0, "states_at_fermi_level_with_spin_orbit_per_eV_per_atom": 0.45, "dimensions_of_bonding": 3, "is_polar": true, "nearest_neighbours_Å": {"Mn–Mn": 2.53, "Mn–Co": 2.57, "Mn–Ir": 2.59}, "neighbours": {"Mn1": "8 Mn (2 at 2.55, 4 at 2.64 and 2 at 2.71 Å), 2 Ir at 2.81 Å and 2 Co at 2.83 Å [anticuboctahedron]", "Mn2": "8 Mn (2 at 2.53, 4 at 2.61 and 2 at 2.72 Å), 2 Ir at 2.82 Å and 2 Co at 2.86 Å [anticuboctahedron]", "Mn3": "8 Mn at 2.55 to 2.92 Å, 2 Co at 2.57 and 2.69 Å and 2 Ir at 2.64 Å [anticuboctahedron]", "Mn4": "8 Mn at 2.53 to 2.87 Å, 2 Ir at 2.59 and 2.66 Å and 2 Co at 2.60 Å [anticuboctahedron]", "Co": "12 Mn at 2.57 to 2.86 Å", "Ir": "12 Mn at 2.59 to 2.82 Å [anticuboctahedron]"}, "shortest_distances_of_other_pairs_Å": {"Co–Ir": 3.26}, "lowest_mixture_of_other_formulas": [{"formula": "Mn3Ir", "space_group": "Pm-3m", "share_of_atoms": 0.5, "formation_energy_eV_per_atom": -0.363, "structure_is_by_analogy": true}, {"formula": "Mn2Co", "space_group": "I4/mmm", "share_of_atoms": 0.375, "formation_energy_eV_per_atom": -0.227, "structure_is_from": "our own calculations"}, {"formula": "Mn", "share_of_atoms": 0.125}], "energy_above_that_mixture_meV_per_atom": 46}, "structure": {"cell": {"a": 4.354, "b": 5.634, "c": 8.869}, "sites": [["Mn", "2a", 0, 0, 0], ["Mn", "2b", 0.5, 0, 0.3161], ["Mn", "4d", 0, 0.2411, 0.2645], ["Mn", "4e", 0.5, 0.2493, 0.5538], ["Co", "2a", 0, 0, 0.5257], ["Ir", "2b", 0.5, 0, 0.7992]], "relaxed_in": "r²SCAN", "before_relaxation": {"source": "a calculated one from the Open Quantum Materials Database", "space_group": "P-6m2", "cell": {"a": 5.074, "c": 3.973}, "sites": [["Mn", "3j", 0.511, 0.489, 0], ["Mn", "3k", 0.8289, 0.1711, 0.5], ["Co", "1a", 0, 0, 0], ["Ir", "1d", "1/3", "2/3", 0.5]]}}, "notes_on_the_results": {"notes": ["The crystal's relaxation began in space group P-6m2 with 8 atoms in the primitive cell, and didn't keep that symmetry.", "Another structure of this formula, one from Alexandria in space group Cmmm, lies 1 meV per atom below the crystal, which counts as a tie, and has nearly the same volume.", "The magnetic order is undecided, since the runs disagree on how the lowest states rank.", "A non-collinear magnetic order, of which none was calculated, is likely to be lower."]}, "run_times": {"relaxation_and_ground_state": ["The learned potential PET-OMat, first guess at the structure, which DFT may not use (8 atoms): 12 s on 4 vCPUs (AMD EPYC).", "r²SCAN single point, 2 runs (8 atoms, spin-polarised): 3.0 min (150 k-points) and 8.5 min (640 k-points, light settings) on 4 vCPUs (Intel Xeon).", "r²SCAN relaxation, 6 runs (spin-polarised): from 11 s (8 atoms, 441 k-points, 2 steps) to 59 s (8 atoms, 441 k-points, 9 steps) on 16 vCPUs, summing to 4.1 min.", "r²SCAN single point, 24 runs (8 atoms, spin-polarised): from 24 s (480 k-points, light settings) to 90 s (490 k-points, light settings) on 4 vCPUs (Intel Xeon), summing to 19 min.", "r²SCAN single point, 9 runs (spin-polarised): from 12 s to 43 s (both of those: 8 atoms, 490 k-points, light settings) on 16 vCPUs, summing to 4.1 min.", "r²SCAN single point with band energies (8 atoms, 768 k-points, bands at 332 k-points, spin-polarised): 50 s on 16 vCPUs (Intel Xeon).", "r²SCAN single point with density of states (8 atoms, 216 k-points, 1,728-point k-mesh for the density of states, spin-polarised): 21 s on 16 vCPUs (Intel Xeon).", "r²SCAN+SOC single point with density of states (8 atoms, 216 k-points, 1,728-point k-mesh for the density of states): 42 s on 16 vCPUs (AMD EPYC).", "Together these used 4.7 vCPU-hours."]}}